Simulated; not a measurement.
{"formula": "C3H5KN4O3S", "space_group": "P2_1/c", "property": "refractive index and optical absorption", "method": {"name": "r²SCAN+rVV10 by independent particles, moved to HSE06's gap, without excitons, local fields, phonons or spin–orbit coupling", "program": "dft", "known_error": "In our tests on 54 crystals with direct gaps over 1.2 eV, it missed the refractive index measured below the gap by 3% on average, while Abbe numbers were about a quarter too high, and absorption near the edge was often only half the measured."}, "notes": ["Local fields would lower the index and the absorption most for light polarised perpendicular to its layers. In our tests on four layered semiconductors, that index less the one within the layers was 0.2 to 0.6 too high, so a large birefringence may be half the real one, and a small one many times too small or of the wrong sign.", "The remaining notes are on the crystal's structure and ground state.", "The gap in r²SCAN+rVV10 is typically 20 to 30% too narrow, by our tests."], "values": {"refractive_index_at_long_wavelengths": 1.61, "electronic_permittivity": 2.59, "refractive_index_at_589_nm": 1.62, "refractive_index_at_589_nm_by_polarisation": {"at 20° from a": 1.55, "along b": 1.65, "at 39° from c": 1.67}, "birefringence_at_long_wavelengths": 0.116, "birefringence_at_589_nm": 0.122, "abbe_number": 60, "onset_of_direct_absorption_at_1_per_μm_eV": 6.67, "onset_above_band_gap_eV": 0.75, "onset_of_direct_absorption_at_10_per_μm_eV": 6.87, "direct_absorption_at_589_nm_per_μm": 0, "efficiency_of_an_ideal_solar_cell_0.5_μm_thick_by_direct_absorption_percent": 0.0}, "structure": {"cell": {"a": 10.123, "b": 9.529, "c": 8.138, "beta": 108.74}, "sites": [["K", "4e", 0.0731, 0.2234, 0.0244], ["C", "4e", 0.2562, 0.0065, 0.4172], ["C", "4e", 0.3499, 0.5754, 0.3658], ["C", "4e", 0.3791, 0.6187, 0.2012], ["O", "4e", 0.1088, 0.0447, 0.7234], ["O", "4e", 0.1121, 0.7074, 0.2783], ["O", "4e", 0.1644, 0.544, 0.5195], ["N", "4e", 0.2658, 0.1335, 0.3572], ["N", "4e", 0.3511, 0.5049, 0.075], ["N", "4e", 0.3689, 0.199, 0.4827], ["N", "4e", 0.4212, 0.1166, 0.6139], ["H", "4e", 0.1859, 0.5766, 0.8524], ["H", "4e", 0.3142, 0.7077, 0.1395], ["H", "4e", 0.3908, 0.029, 0.9087], ["H", "4e", 0.3988, 0.6509, 0.468], ["H", "4e", 0.4884, 0.6483, 0.2322], ["S", "4e", 0.1693, 0.5693, 0.3444]], "relaxed_in": "r²SCAN+rVV10", "starting_structure": "a measured one from the Crystallography Open Database"}, "ground_state": {"method": "r²SCAN+rVV10", "program": "dft", "energy_above_hull_meV_per_atom": 245, "magnetic_order": "none"}, "notes_on_the_results": {"notes": ["Every transition is moved up by 1.39 eV, which makes the least direct gap 5.92 eV, as in HSE06. That is also its band gap.", "The transition across r²SCAN+rVV10's least direct gap, at Γ, is forbidden or nearly so: its Kane energy 2|p|²/m is under 0.01 eV. The first transition at that point whose mean Kane energy is 1 eV or more lies 1.50 eV higher.", "Direct absorption that is under 1 per μm, but can still matter in a thick piece, begins at the least direct gap of 5.92 eV.", "The polarisations' onsets lie close together: their spread, from where one reaches 1 per μm to where all do, is 0.03 eV.", "Up to 13 eV, the mean ε₂, smoothed by 0.1 eV, has peaks of 2.8 at 8.0 eV, 1.5 at 8.7 eV and 2.5 at 10.8 eV.", "The onsets share the error of HSE06's gap. In our tests on crystals other than halides to which it gave 4 to 6 eV, HSE06 missed 14 measured band gaps by 0.4 eV on average, nearly always too narrow, and 28 edges of absorption by as much, either way.", "The remaining notes are on the crystal's structure and ground state.", "Its volume ends 6% smaller than in the measured structure from which it began. The calculation leaves out thermal and zero-point expansion."]}, "run_times": {"this_property": ["HSE06 single point with band energies (68 atoms, 12 k-points, bands at 6 k-points): 38 s on 32 vCPUs (AMD EPYC).", "r²SCAN+rVV10 single point with independent-particle optics (68 atoms, 24 k-points, 313 bands, k·p interpolation between the k-points): 70 s on 16 vCPUs (AMD EPYC).", "r²SCAN+rVV10 single point with independent-particle optics (68 atoms, 24 k-points, 1 k-point for the optics, 115 empty bands): 33 s on 16 vCPUs (AMD EPYC).", "Together these used 48 vCPU-minutes."]}}